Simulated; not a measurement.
{"formula": "La4Ni3O10", "space_group": "Cmce", "property": "relaxed structure and ground state", "method": {"name": "r²SCAN+D4", "program": "dft", "in_general": "The crystal is relaxed with density functional theory in a plane-wave PAW code, using r²SCAN+D4, with spin. That is r²SCAN, a meta-GGA functional, with the D4 correction for dispersion forces. DFT starts from a learned potential's guess (PET-MAD or PET-OMat) where that lies near the starting structure, and from the starting structure too where the guess goes far. A few collinear magnetic orders are tried wherever a moment survives, and the relaxation keeps the starting symmetry unless such an order lowers it. All this is at 0 K, for perfectly ordered crystals, without zero-point energy, spin–orbit coupling or a Hubbard U. D4 adds an attraction between pairs of atoms, whose strength goes by their elements, their numbers of neighbours and their estimated charges, and a term for triples. For many elements the pairs' strength can change abruptly with the number of neighbours, which put steps of up to 40 meV per atom in the energies of their measured crystals as we scaled the cells. Such steps turned up with Be, Na, Mg, K, Ca, Cr, Mn, Fe, Co, Ni, Rb, Sr, Tc, Ru, Pd, In, Sn, Cs, Ba, Eu, Re, Os, Tl and Pb, though seldom with some of them. Smaller ones, of up to about 7 meV per atom, also turned up with some of the other elements, most often Mo and W.", "caveats": ["The ground state's runs didn't search the filling of the open d or f shell, so a state of lower energy, perhaps with a gap, may have been missed."]}, "notes": ["The dispersion term of r²SCAN+D4 can change abruptly with an atom's number of neighbours. As we scaled measured crystals' cells, this put steps of up to 12 meV per atom in the energies of some with Ni. We didn't check this crystal or its elements' references for such a step. One could make its cell and energy wrong."], "values": {"volume_Å3_per_atom": 12.1, "density_g_per_cm3": 7.2, "formation_energy_eV_per_atom": -2.744, "band_gap_eV": 0.0, "magnetic_order": "ferromagnetic", "net_spin_moment_μB_per_formula_unit": 4.0, "largest_atomic_spin_moment_μB": 1.29}, "structure": {"cell": {"a": 5.394, "b": 27.8, "c": 5.485}, "sites": [["La", "8f", 0, 0.0677, 0.4985], ["La", "8f", 0, 0.1987, 0.4899], ["Ni", "4a", 0, 0, 0], ["Ni", "8f", 0, 0.1387, 0.9981], ["O", "8e", 0.25, 0.0098, 0.25], ["O", "8e", 0.25, 0.1322, 0.25], ["O", "8e", 0.25, 0.3537, 0.25], ["O", "8f", 0, 0.0675, 0.9377], ["O", "8f", 0, 0.2162, 0.0403]], "relaxed_in": "r²SCAN+D4", "starting_structure": "a measured one from the Crystallography Open Database", "before_relaxation": {"space_group": "Cmce", "cell": {"a": 5.413, "b": 27.96, "c": 5.462}, "sites": [["La", "8f", 0, 0.0674, 0.4985], ["La", "8f", 0, 0.1997, 0.4908], ["Ni", "4a", 0, 0, 0], ["Ni", "8f", 0, 0.138, 0.9963], ["O", "8e", 0.25, 0.0057, 0.25], ["O", "8e", 0.25, 0.1338, 0.25], ["O", "8e", 0.25, 0.3549, 0.25], ["O", "8f", 0, 0.0689, 0.9553], ["O", "8f", 0, 0.2147, 0.0301]]}}, "measured": ["Measured at an unlisted temperature: a = 5.413 Å, b = 27.960 Å and c = 5.462 Å (Ling et al., Journal of Solid State Chemistry 152, 517, 2000; COD 1521522). The relaxed volume is 0.5% smaller. In the measured cell, the relaxed fractional coordinates put every atom within 0.12 Å of its measured place."], "notes_on_the_results": {"notes": ["Relaxed La₄Ni₃O₁₀: space group Cmce, 34 atoms in the primitive cell, 12.10 Å³ per atom, 7.20 g/cm³", "Neighbours: La1 has 11 O at 2.41 to 2.91 Å [1 more O at 3.08 Å]. La2 has 9 O at 2.38 to 3.06 Å. Ni1 has 6 O (2 at 1.91 and 4 at 1.94 Å) [NiO₆ octahedron]. Ni2 has 6 O at 1.93 to 2.17 Å [NiO₆ octahedron, uneven bonds]. O1 and O3 have 2 Ni at 1.93 to 1.94 Å (164 to 167° apart) and 4 La (2 at 2.44 to 2.50 and 2 at 2.89 to 2.91 Å). O2 has 2 Ni at 1.94 Å (169° apart) and 4 La (2 at 2.63 and 2 at 2.64 Å). O4 has 2 Ni at 1.91 and 2.00 Å (160° apart) and 3 La (1 at 2.41 and 2 at 2.72 Å). O5 has 1 Ni at 2.17 Å and 5 La at 2.38 to 3.06 Å. The shortest La–Ni distance is 3.17 Å, La–La 3.64 Å and Ni–Ni 3.83 Å.", "DFT ends in this structure both from the starting structure and from a learned potential's guess.", "Formation energy: −2.744 eV per atom, from double hcp La (space group P6_3/mmc), ferromagnetic fcc Ni (space group Fm-3m) and O₂ molecules.", "Magnetism: undecided, since the lowest states are too close to rank with confidence. One has opposed spins and no net moment, and the results here are for another, which is ferromagnetic, with a net moment of 4.00 μB per formula unit (μ₀M = 0.227 T). The pairs that O bridges at over 140° are Ni–O–Ni at 3.85 Å (160 to 169°). The moments within atomic spheres, whose radii are about 0.4 of each atom's shortest bond and so grow with it, are Ni1 0.99, Ni2 1.29, O5 0.06 μB.", "No state is clearly lower than this one, of those found from 23 collinear starts. On the structure relaxed from parallel spins, rougher runs with fewer k-points give the states these energies in meV per Ni, by the share of pairs that are opposed: none of Ni2–Ni2 at 3.83 Å, none of Ni1–Ni1 at 3.85 Å, none of Ni1–Ni2 at 3.85 Å and all of Ni2–Ni2 at 6.75 Å, −0.1; parallel, 0; half of Ni2–Ni2 at 3.83 Å, half of Ni1–Ni1 at 3.85 Å, none of Ni1–Ni2 at 3.85 Å and all of Ni2–Ni2 at 6.75 Å, +6.9. With the full k-points, and relaxed only where that promised a gain, the best other state lies 0.1 meV per Ni lower. That is within these runs' error, and here parallel spins are shown. The list leaves out further states, from +7.8 up.", "Band gap (r²SCAN+D4): none, so it is a metal. The density of states at the Fermi level, averaged over about 0.1 eV, is 0.11 per eV per atom. Its spin polarisation is 100%, in favour of the majority spin. It is a half-metal: the minority spin has a gap of 1.22 eV, with the Fermi level 0.74 eV above the gap's lower edge."]}, "run_times": {"this_calculation": ["The learned potential PET-OMat, first guess at the structure, which DFT may not use (34 atoms): 14 s on 4 vCPUs (AMD EPYC).", "r²SCAN+D4 single point, 2 runs (34 atoms): 18 s (60 k-points, light settings) and 55 s (20 k-points, spin-polarised) on 4 vCPUs (Intel Xeon).", "r²SCAN+D4 single point, 22 runs (spin-polarised): from 12 s (34 atoms, 72 k-points, light settings) to 3.5 min (34 atoms, 240 k-points) on 16 vCPUs, summing to 22 min.", "r²SCAN+D4 relaxation, 4 runs (34 atoms, spin-polarised): from 38 s (40 k-points, 5 steps) to 3.6 min (240 k-points, 6 steps) on 16 vCPUs, summing to 7.2 min.", "r²SCAN+D4 single point, 6 runs (spin-polarised, light settings): from 44 s to 2.0 min (both of those: 34 atoms, 60 k-points) on 16 vCPUs, summing to 6.5 min.", "r²SCAN+D4 relaxation (34 atoms, 100 k-points, spin-polarised, 15 steps): 19 min on 16 vCPUs (AMD EPYC).", "r²SCAN+D4 single point with band energies, 2 runs (34 atoms, 240 k-points, spin-polarised): 80 s (bands at 8 k-points) and 1.7 min (bands at 123 k-points) on 16 vCPUs.", "Together these used 15 vCPU-hours."]}}